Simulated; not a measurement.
{"material": "amorphous SiO₂/largely crystalline HfO₂ with an oxide layer of 75% La and 25% Sm", "family": "dipole layers between amorphous silica and largely crystalline hafnia", "design": {"dopant": "La", "codopant": "Sm", "share": 25}, "added_cations_1e14_per_cm2": {"La": 5.44, "Sm": 1.81}, "method": "Learned potentials made this structure. NEP89 quenched the two films, and PET-MAD relaxed them, and then, with every mass set to 25 u, melted the middle of the stack at 5000 K, held it at 3200 K for 4.5 ps, cooled it to 1400 K in 9 ps and then to 100 K, and relaxed it. r²SCAN in our DFT code at 500 eV (PAW, Γ point, dipole correction) then relaxed it for up to 12 steps, towards 0.12 eV/Å. Atoms tagged 0 stayed where the potentials put them, and those tagged 2 moved as one body. The undoped stacks' and crystalline oxides' values were calculated beforehand in our DFT code, with the same PAW files. A threshold shift is the vacuum step of a blank, which is the same stack with a layer of HfO₂, less this stack's. The learned potential is poor for open 4f shells, so it melted Y in place of Sm, and only the DFT relaxation tells the two apart. There Sm is trivalent, with its 4f electrons held in the core, so their levels are left out of the gap.", "check_against_measurements": "This method missed its check: for six elements, differences between mean shifts were 0.32 V off, where 0.25 was allowed and predicting no change gives 0.44. That supports a large change's direction, and not its size. The other quantities are unchecked. No measured shift was compared for Sm.", "limits": "There is no silicon channel, gate metal or fixed charge, and the layer was put at the interface by hand. The potentials have no explicit long-range electrostatics. PET-MAD's energies favour large dipoles more than r²SCAN's do, so it probably exaggerates differences between layers. The slab's free faces can set its gap. The melt's height is fixed by an assumed volume for each oxide, which the added thickness mostly repeats.", "note": "This is one small glass. Its step scatters from glass to glass by 0.6 to 1.2 V, depending on the layer, so only the mean of many is a prediction. A state's shares are as our DFT code divides it among the atoms, and another division would give other shares.", "caution": "Some of these results are doubtful; see the notes after them.", "zero_of_the_shifts": "The blank only adds HfO₂ to HfO₂, which should shift nothing, yet its vacuum step lies 0.26 ± 0.05 V from that of the stack with no layer, for an unknown cause. So the zero of these shifts is unsure by about that much, and those from the blank were mostly more negative than the measured ones.", "threshold_shift_of_all_cells_V": {"mean": -0.629, "standard_error": 0.072, "cells": 127, "mean_from_the_stack_with_no_layer": -0.373}, "r2SCAN": {"vacuum_step_hafnia_less_silica_eV": -0.319, "slab_gap_eV": 4.084, "highest_filled_state_shares": {"O": 0.95, "Si": 0.0, "Hf": 0.04, "La": 0.0, "Sm": 0.0}, "lowest_empty_state_shares": {"O": 0.59, "Si": 0.22, "Hf": 0.03, "La": 0.14, "Sm": 0.02}, "threshold_shift_V": -1.326, "largest_force_left_eV_per_angstrom": 0.109, "dopants": {"La": {"effective_coordination_number": 5.12, "oxygen_bond_angstrom": 2.425, "share_of_its_oxygens_on_Si": 0.39, "share_of_its_oxygens_on_Hf": 0.52}, "Sm": {"effective_coordination_number": 6.19, "oxygen_bond_angstrom": 2.399, "share_of_its_oxygens_on_Si": 0.17, "share_of_its_oxygens_on_Hf": 0.83}}, "Si_O_Si_bridges": 44, "oxygens_on_one_Si": 8, "O_O_bonds": 0}, "structure_from_the_learned_potentials": {"cell_angstrom": [10.5, 10.5, 29.0], "elements": "O Si Si O O Si Si O O Si O O Si O O O O O Si O O O O O O O O O Si O O Si O O O Si Si O O O Si O O O Si O O Si O O Si Si Si O Si O O O O Si O O Si Si Si O Si Si O O O O O O Hf O Hf Hf O O O O Hf Hf O Hf O O O O O O Hf Hf O O Hf Hf O O Hf O O Hf Hf O O O O Hf Hf O O Hf O O Hf O O O O O Hf O O Hf O Hf O Hf O O O O Hf O O O Hf O O O O Hf O O La O O O O La Sm O La La O O La O O O Sm La", "tags": "01110100000101101000111101010101000000001111011110100011100101011101100111221122212122111222121122112212222111121121112212121211122222121122112111111111111111111111", "positions_angstrom": [[0.079, 10.281, 7.417], [6.771, 4.552, 11.12], [8.776, 6.216, 12.472], [1.427, 3.456, 9.53], [1.404, 2.57, 7.213], [5.908, 3.803, 8.512], [5.028, 10.358, 6.781], [2.867, 2.865, 5.103], [10.083, 4.404, 7.437], [9.795, 4.608, 5.825], [2.537, 8.238, 8.185], [7.089, 4.338, 9.535], [1.362, 2.436, 5.592], [0.44, 10.126, 12.138], [5.926, 8.53, 10.472], [9.0, 10.304, 5.258], [7.989, 7.395, 11.663], [5.268, 10.115, 8.36], [1.043, 3.939, 8.013], [8.203, 4.44, 5.474], [0.488, 8.961, 9.741], [8.574, 6.406, 14.07], [1.066, 2.536, 11.881], [1.868, 0.749, 10.125], [4.459, 1.349, 6.478], [0.317, 3.907, 14.164], [0.972, 0.906, 5.201], [7.93, 9.709, 9.233], [0.024, 10.211, 5.779], [1.994, 4.956, 12.289], [4.045, 9.175, 6.248], [5.154, 2.1, 10.634], [6.815, 3.069, 7.257], [0.403, 8.743, 5.258], [2.076, 5.134, 7.618], [9.358, 0.05, 8.469], [3.682, 5.298, 7.84], [0.218, 3.483, 5.065], [10.279, 6.094, 5.375], [7.656, 1.917, 5.138], [6.358, 7.448, 11.612], [3.776, 4.069, 16.272], [8.156, 4.779, 11.949], [3.586, 2.391, 10.962], [0.621, 7.326, 5.998], [2.23, 7.489, 12.471], [5.994, 3.158, 11.576], [6.341, 9.876, 9.616], [5.862, 0.589, 10.781], [2.228, 7.192, 5.788], [1.435, 3.597, 13.042], [4.264, 2.882, 5.949], [7.805, 0.562, 6.003], [8.265, 0.832, 7.548], [3.164, 1.45, 14.349], [5.317, 2.413, 9.082], [4.764, 5.034, 9.05], [6.435, 10.212, 5.999], [4.238, 3.925, 7.206], [1.392, 6.4, 11.672], [4.31, 6.599, 7.086], [1.422, 6.571, 10.014], [3.308, 7.849, 6.796], [2.008, 2.297, 10.554], [1.152, 7.76, 8.895], [9.889, 0.736, 9.817], [7.058, 3.302, 5.686], [0.568, 10.367, 10.585], [5.85, 7.909, 13.092], [5.545, 3.432, 5.069], [0.199, 7.421, 7.583], [3.481, 0.274, 13.264], [9.723, 7.28, 20.213], [9.983, 9.809, 14.912], [4.268, 3.835, 22.41], [0.386, 3.838, 23.884], [5.316, 9.094, 19.758], [8.656, 9.211, 16.15], [5.683, 5.59, 21.927], [3.153, 5.585, 22.122], [2.827, 0.334, 23.932], [4.518, 7.378, 15.624], [6.931, 2.084, 23.51], [0.843, 5.592, 19.76], [8.405, 5.585, 22.122], [6.932, 9.084, 23.51], [1.996, 3.912, 20.121], [1.702, 0.304, 19.709], [7.442, 2.46, 18.952], [8.077, 7.334, 23.934], [5.636, 3.838, 23.882], [5.68, 2.088, 21.924], [3.352, 3.952, 18.285], [1.682, 9.083, 23.511], [4.77, 2.241, 18.026], [9.881, 3.897, 20.192], [1.682, 5.584, 23.512], [4.269, 7.335, 22.411], [1.933, 5.373, 18.034], [9.911, 5.636, 18.079], [1.682, 2.084, 23.51], [0.386, 0.338, 23.883], [4.548, 5.719, 18.22], [9.519, 3.835, 22.41], [9.518, 7.337, 22.41], [0.385, 7.34, 23.886], [0.431, 2.089, 21.926], [2.036, 2.41, 18.101], [9.722, 0.272, 20.292], [8.476, 7.079, 18.636], [5.66, 5.797, 19.791], [3.154, 9.084, 22.122], [5.884, 5.208, 14.722], [8.849, 3.828, 18.396], [8.077, 0.334, 23.933], [1.751, 7.407, 19.715], [8.511, 0.617, 18.756], [4.788, 3.85, 20.144], [2.827, 7.332, 23.934], [3.154, 2.087, 22.121], [9.182, 9.074, 18.252], [8.404, 9.086, 22.122], [6.364, 7.13, 14.966], [2.828, 3.834, 23.935], [8.744, 3.788, 16.354], [9.518, 0.336, 22.409], [4.39, 0.4, 20.291], [5.643, 1.93, 19.768], [6.738, 0.072, 19.455], [4.267, 0.336, 22.409], [5.635, 0.339, 23.883], [0.433, 5.59, 21.927], [8.404, 2.086, 22.12], [5.635, 7.338, 23.885], [0.628, 9.093, 19.584], [0.432, 9.088, 21.926], [1.464, 6.707, 15.491], [8.15, 7.184, 16.545], [6.932, 5.584, 23.511], [5.682, 9.088, 21.927], [4.438, 7.335, 20.37], [9.961, 2.067, 18.306], [8.078, 3.834, 23.934], [0.901, 2.175, 19.797], [10.332, 6.342, 12.102], [6.96, 9.163, 15.135], [9.503, 1.832, 15.078], [1.431, 9.064, 17.699], [4.288, 9.037, 18.103], [4.614, 1.519, 15.11], [2.779, 2.976, 13.778], [2.942, 0.419, 17.565], [2.873, 7.323, 17.592], [1.956, 0.88, 15.272], [1.549, 9.218, 13.891], [5.954, 0.135, 13.621], [8.283, 0.571, 16.748], [5.873, 5.9, 11.396], [3.411, 5.572, 14.604], [7.437, 5.235, 18.921], [7.377, 1.762, 14.37], [6.756, 7.645, 19.415], [10.035, 5.632, 15.638], [6.003, 3.228, 15.938]]}, "structure_after_r2SCAN": {"cell_angstrom": [10.5, 10.5, 29.0], "elements": "O Si Si O O Si Si O O Si O O Si O O O O O Si O O O O O O O O O Si O O Si O O O Si Si O O O Si O O O Si O O Si O O Si Si Si O Si O O O O Si O O Si Si Si O Si Si O O O O O O Hf O Hf Hf O O O O Hf Hf O Hf O O O O O O Hf Hf O O Hf Hf O O Hf O O Hf Hf O O O O Hf Hf O O Hf O O Hf O O O O O Hf O O Hf O Hf O Hf O O O O Hf O O O Hf O O O O Hf O O La O O O O La Sm O La La O O La O O O Sm La", "tags": "01110100000101101000111101010101000000001111011110100011100101011101100111221122212122111222121122112212222111121121112212121211122222121122112111111111111111111111", "positions_angstrom": [[0.079, 10.281, 7.417], [6.827, 4.539, 11.123], [8.888, 6.226, 12.32], [1.408, 3.467, 9.526], [1.404, 2.57, 7.213], [5.934, 3.81, 8.519], [5.028, 10.358, 6.781], [2.867, 2.865, 5.103], [10.083, 4.404, 7.437], [9.795, 4.608, 5.825], [2.537, 8.238, 8.185], [7.123, 4.332, 9.53], [1.362, 2.436, 5.592], [0.447, 10.181, 12.095], [5.977, 8.472, 10.328], [9.0, 10.304, 5.258], [8.125, 7.307, 11.367], [5.268, 10.115, 8.36], [1.043, 3.939, 8.013], [8.203, 4.44, 5.474], [0.47, 8.998, 9.701], [8.718, 6.616, 13.88], [1.206, 2.632, 11.917], [1.861, 0.785, 10.09], [4.459, 1.349, 6.478], [0.68, 4.151, 14.104], [0.972, 0.906, 5.201], [7.976, 9.691, 9.199], [0.024, 10.211, 5.779], [2.237, 5.08, 12.096], [4.045, 9.175, 6.248], [5.188, 2.082, 10.592], [6.815, 3.069, 7.257], [0.403, 8.743, 5.258], [2.076, 5.134, 7.618], [9.358, 0.05, 8.469], [3.682, 5.298, 7.84], [0.218, 3.483, 5.065], [10.279, 6.094, 5.375], [7.656, 1.917, 5.138], [6.499, 7.448, 11.476], [4.021, 4.443, 16.01], [8.221, 4.758, 11.938], [3.627, 2.408, 10.861], [0.621, 7.326, 5.998], [2.283, 7.645, 12.292], [6.028, 3.139, 11.55], [6.376, 9.861, 9.568], [5.934, 0.579, 10.722], [2.228, 7.192, 5.788], [1.733, 3.771, 12.948], [4.264, 2.882, 5.949], [7.805, 0.562, 6.003], [8.265, 0.832, 7.548], [3.437, 1.669, 14.172], [5.364, 2.403, 9.05], [4.782, 5.034, 9.04], [6.435, 10.212, 5.999], [4.238, 3.925, 7.206], [1.502, 6.476, 11.569], [4.31, 6.599, 7.086], [1.455, 6.586, 9.923], [3.308, 7.849, 6.796], [2.04, 2.322, 10.534], [1.144, 7.793, 8.874], [9.884, 0.781, 9.794], [7.058, 3.302, 5.686], [0.565, 10.404, 10.552], [6.132, 8.028, 12.934], [5.545, 3.432, 5.069], [0.199, 7.421, 7.583], [3.762, 0.496, 13.095], [10.027, 7.724, 19.977], [10.23, 10.166, 14.811], [4.599, 4.298, 22.156], [0.717, 4.301, 23.631], [5.623, 9.55, 19.51], [8.866, 9.604, 15.993], [6.014, 6.053, 21.674], [3.485, 6.048, 21.868], [3.159, 0.797, 23.679], [4.832, 7.671, 15.409], [7.263, 2.547, 23.257], [1.148, 6.028, 19.509], [8.736, 6.049, 21.869], [7.264, 9.547, 23.257], [2.297, 4.356, 19.864], [2.009, 0.748, 19.469], [7.707, 2.892, 18.684], [8.408, 7.797, 23.68], [5.968, 4.301, 23.629], [6.012, 2.551, 21.671], [3.623, 4.377, 18.04], [2.014, 9.546, 23.258], [5.046, 2.694, 17.804], [10.184, 4.325, 19.945], [2.013, 6.047, 23.259], [4.6, 7.799, 22.158], [2.185, 5.779, 17.74], [10.189, 6.049, 17.853], [2.013, 2.548, 23.257], [0.718, 0.801, 23.63], [4.861, 6.093, 17.964], [9.851, 4.298, 22.157], [9.85, 7.8, 22.157], [0.717, 7.803, 23.633], [0.763, 2.552, 21.673], [2.29, 2.851, 17.847], [10.048, 0.75, 20.04], [8.768, 7.494, 18.442], [5.943, 6.244, 19.546], [3.486, 9.547, 21.869], [6.164, 5.481, 14.541], [9.113, 4.25, 18.185], [8.409, 0.797, 23.679], [2.04, 7.838, 19.469], [8.791, 1.051, 18.535], [5.079, 4.298, 19.923], [3.158, 7.795, 23.681], [3.485, 2.55, 21.868], [9.462, 9.501, 18.038], [8.735, 9.549, 21.869], [6.707, 7.382, 14.829], [3.159, 4.297, 23.682], [8.962, 4.156, 16.148], [9.849, 0.799, 22.156], [4.682, 0.857, 20.028], [5.934, 2.384, 19.547], [7.052, 0.532, 19.3], [4.599, 0.799, 22.156], [5.967, 0.802, 23.629], [0.764, 6.053, 21.674], [8.736, 2.549, 21.867], [5.967, 7.802, 23.632], [0.938, 9.534, 19.328], [0.764, 9.552, 21.673], [1.81, 7.217, 15.199], [8.441, 7.554, 16.34], [7.264, 6.047, 23.258], [6.014, 9.551, 21.674], [4.733, 7.795, 20.102], [10.227, 2.492, 18.032], [8.409, 4.297, 23.681], [1.178, 2.604, 19.54], [10.459, 6.248, 12.007], [7.22, 9.44, 14.908], [9.778, 2.186, 14.935], [1.722, 9.528, 17.459], [4.668, 9.532, 17.816], [4.837, 1.724, 15.021], [3.133, 3.194, 13.578], [3.262, 0.87, 17.352], [3.222, 7.754, 17.283], [2.175, 1.174, 15.051], [1.772, 9.413, 13.81], [6.242, 0.409, 13.472], [8.442, 0.962, 16.543], [5.937, 5.9, 11.38], [3.774, 5.888, 14.32], [7.738, 5.675, 18.742], [7.628, 2.068, 14.17], [7.03, 8.092, 19.121], [10.375, 6.01, 15.467], [6.285, 3.501, 15.751]]}, "notes_on_the_results": {"known_limit": "Where our DFT code holds a lanthanide's 4f shell in the core, it uses pslibrary's PAW files with an added f projector. That projector was set by agreement with VASP, so a repeat in VASP isn't wholly independent. "}, "run_times": ["melt and quench of 2 cells with the learned potential PET-MAD, 64 runs (164 atoms): 2,258 to 6,462 s each on 4 vCPUs (AMD EPYC, Intel Xeon).", "r²SCAN relaxation in our DFT code, 128 runs (164 atoms): 135 to 974 s each on 16 vCPUs (AMD EPYC, Intel Xeon).", "HSE06 single point in our DFT code, 4 runs (164 atoms): 419 to 680 s each on 16 vCPUs (AMD EPYC, Intel Xeon)."]}